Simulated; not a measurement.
{"formula": "NiPt15Zn4", "space_group": "P4/mmm", "property": "electric field gradients and quadrupole couplings", "method": {"name": "r²SCAN", "program": "our DFT code", "known_error": "These runs use our DFT code's usual PAW data, as the ground state did."}, "notes": ["The gradients are for atoms at rest. Vzz is the tensor's principal value of largest size. A coupling is the size of eQVzz/h, for the isotope's tabulated quadrupole moment Q (Stone, IAEA, INDC(NDS)-0833, 2021). A site's number counts its element's sites in the structure's order.", "Spin–orbit coupling is left out, which can move the gradients at and beside Pt. In our tests it moved some heavy elements' by next to nothing, and Bi's in Bi₂Se₃ by over half.", "The gradients are those of the magnetic state, whose order, uneven filling of the orbitals or slight distortion can give a site a gradient or an asymmetry that the structure's symmetry forbids. Where it makes a site's atoms differ, the largest is given. An NQR line leaves out the hyperfine field of that order, which would split it.", "The remaining notes are on the crystal's structure and ground state.", "r²SCAN can give a metal moments that are too large, or that the real one lacks, and can choose the wrong order."], "caution": "Some of these results are doubtful; see the notes after them.", "structure": {"cell": {"a": 3.887, "c": 19.424}, "sites": [["Ni", "1a", 0, 0, 0], ["Pt", "1c", 0.5, 0.5, 0], ["Pt", "2e", 0, 0.5, 0.5], ["Pt", "2h", 0.5, 0.5, 0.1981], ["Pt", "2h", 0.5, 0.5, 0.3992], ["Pt", "4i", 0, 0.5, 0.0978], ["Pt", "4i", 0, 0.5, 0.2989], ["Zn", "2g", 0, 0, 0.1992], ["Zn", "2g", 0, 0, 0.3997]], "relaxed_in": "r²SCAN", "starting_structure": "a calculated one from the Alexandria database"}, "values": {"sites": {"Ni": {"Vzz_1e21_V_per_m2": 4.86, "asymmetry": 0.0, "isotope": "61Ni", "quadrupole_coupling_size_MHz": 19.0, "highest_NQR_line_MHz": 9.52}, "Pt1": {"Vzz_1e21_V_per_m2": -3.71, "asymmetry": 0.0, "Vzz_axis": "along c"}, "Pt2": {"Vzz_1e21_V_per_m2": -7.33, "asymmetry": 0.1, "Vzz_axis": "at right angles to c"}, "Pt3": {"Vzz_1e21_V_per_m2": -8.39, "asymmetry": 0.0, "Vzz_axis": "along c"}, "Pt4": {"Vzz_1e21_V_per_m2": -8.64, "asymmetry": 0.0, "Vzz_axis": "along c"}, "Pt5": {"Vzz_1e21_V_per_m2": -7.03, "asymmetry": 0.02, "Vzz_axis": "at right angles to c"}, "Pt6": {"Vzz_1e21_V_per_m2": -8.37, "asymmetry": 0.05, "Vzz_axis": "at right angles to c"}, "Zn1": {"Vzz_1e21_V_per_m2": -0.04}, "Zn2": {"Vzz_1e21_V_per_m2": 0.02}}}, "ground_state": {"method": "r²SCAN", "program": "our DFT code", "energy_above_hull_meV_per_atom": 2, "magnetic_order": "antiferromagnetic"}, "notes_on_the_results": {"notes": ["At Pt1, a coarser mesh of k-points changes the gradient by 11%.", "At Pt2, a coarser mesh of k-points changes the gradient by 8%.", "At Pt5, a coarser mesh of k-points changes the gradient by 7%.", "By Löwdin's projections in our DFT code, Pt3's d orbitals hold 9.06 electrons, and dxy + dx²−y² − (dxz + dyz)/2 − dz² is +0.11, with z along the axis of Vzz; Pt4's d orbitals hold 9.05 electrons, and dxy + dx²−y² − (dxz + dyz)/2 − dz² is +0.11, with z along the axis of Vzz; Pt6's d orbitals hold 9.06 electrons, and dxy + dx²−y² − (dxz + dyz)/2 − dz² is +0.11, with z along the axis of Vzz. These counts move charge from anions to cations, so they compare only between sites with like neighbours, and to about 0.03 electron. A positive imbalance makes Vzz more positive, but uneven p orbitals, which aren't counted, often outweigh it.", "The gradient at Pt1, Pt2, Pt3, Pt4, Pt5 and Pt6 is what is left of large parts that cancel.", "The gradient at Ni is less sure than the known error says. In our repeats of gradients over 0.3 × 10²¹ V/m² that passed our other checks, our DFT code's and VASP's sizes differed by over a quarter at 17 of 48 sites of Ni, against 4% of the sites of most other elements.", "At Ni, Zn1 and Zn2, a coarser mesh of k-points may change the gradient by up to a quarter, or by 0.04 × 10²¹ V/m² where it is small.", "We haven't compared a gradient at Pt1, Pt2, Pt3, Pt4, Pt5 and Pt6 with measurement, so the known error doesn't cover it.", "At Zn1 the asymmetry comes out as 0.00, and 67Zn's coupling and highest NQR line as 0.108 and 0.032 MHz. Only Vzz is given as a value, and it shows only that the gradient is near zero, since in a metal so small a one may be mostly the k-mesh's noise.", "At Zn2 the asymmetry comes out as 0.00, and 67Zn's coupling and highest NQR line as 0.048 and 0.014 MHz. Only Vzz is given as a value, and it shows only that the gradient is near zero, since in a metal so small a one may be mostly the k-mesh's noise."]}, "run_times": {"this_property": ["Our DFT code, r²SCAN single point with electric field gradients (40 atoms, 200 k-points, spin-polarised): 3.4 min on 16 vCPUs (Intel Xeon).", "Our DFT code, r²SCAN single point with electric field gradients on a coarser k-mesh as a check (40 atoms, 128 k-points, spin-polarised): 3.1 min on 16 vCPUs (Intel Xeon).", "Our DFT code, r²SCAN single point (40 atoms, 256 k-points, spin-polarised): 6.8 min on 16 vCPUs (Intel Xeon).", "Together these used 3.5 vCPU-hours."]}}